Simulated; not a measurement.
{"formula": "MgAl2O4", "space_group": "Fd-3m", "property": "a dopant's or impurity's charge states, levels and formation energy", "of": {"defect": "Cr on Mg's site"}, "series": ["Guests on Mg's site in MgAl2O4 (Fd-3m)", "Cr on Mg's site in different crystals"], "results": {"r²SCAN": {"method": {"name": "r²SCAN supercell at one k-point, searched from several starting structures in PBEsol, corrected for its size, and set against HSE06's band edges, with the energies of the states that are stable or nearly so from a larger supercell of 182 atoms", "program": "VASP 6.6.1 for the supercells and the alignment of the band edges, and our DFT code for the host's permittivities, gap in HSE06 and competing phases, with our own scripts for the search, the relaxations and the size correction", "known_error": "As it's run here, against 45 measured levels of 3d metals on a site (19 in Si or Ge), this method was 0.21 eV off on average, or 17% of the gap (101% at worst), and mostly too high, where guessing mid-gap is 24% off. Any that it didn't find in the gap (8) count as at its edge. That missed our pass mark, since it often mistook the change from one guest to another. As it's run here, 30 levels of 3d metals were 0.19 eV from measured ones on average, or 22% of their mean depth, and mostly too high. Any that it didn't find in the gap (1) count as at its edge. The tests of the method as it's run here weren't blind: the calculation, and our rules for which values count, were refined after results on those cases had been seen, though nothing was fitted to them. With earlier builds and no larger supercell, a blind test passed our mark on 28 levels of Ti to Cu, nearly all in tetrahedral semiconductors, whose depths were 0.18 eV from measured ones on average (21% of the mean depth), though both in gaps of over 3.5 eV were 0.8 eV too high. Formation energies were checked only for 8 interstitial 3d metals in Si, and were 0.43 eV (16%) from measured ones on average, and mostly too low.", "formation_energies": "They are VASP's, all lowered by 0.11 eV, which is our DFT code's difference from it on single points at a charge of +1, each with its own elements. That is because VASP's PAW files here are lighter. At a charge of +4 the shifted energy still lies about 0.13 eV above our DFT code's."}, "values": {"host_band_gap_in_HSE06_eV": 7.18, "stable_charges": [4, 3, 2, 1, 0, -1], "transition_levels": [{"charges": "+4/+3", "above_valence_band_eV": 0.22, "below_conduction_band_eV": 6.97}, {"charges": "+3/+2", "above_valence_band_eV": 0.55, "below_conduction_band_eV": 6.63}, {"charges": "+2/+1", "above_valence_band_eV": 2.68, "below_conduction_band_eV": 4.5}, {"charges": "+1/0", "above_valence_band_eV": 4.1, "below_conduction_band_eV": 3.08}, {"charges": "0/-1", "above_valence_band_eV": 6.1, "below_conduction_band_eV": 1.08}], "formation_energy_with_fermi_level_at_valence_band_top_eV": {"+4": -6.08, "+3": -5.86, "+2": -5.32, "+1": -2.63, "0": 1.47, "-1": 7.56}, "formation_energy_with_fermi_level_in_mid_gap_eV": 0.96, "growth_for_these_energies": {"favours_the_defect": "most", "chemical_potentials_from_elements_at_0_K_eV": {"Cr": 0.0, "Mg": -2.14}, "in_equilibrium_with": ["elemental Cr", "solid MgCr₂O₄ from the Materials Project", "solid Al₂O₃ from the Materials Project"]}, "unpaired_electrons": {"+4": 0, "+3": 1, "+2": 2, "+1": 3, "0": 4, "-1": 5}, "capture_of_a_carrier": {"charge_before": 0, "captures": "hole", "zero_phonon_line_eV": 4.1, "relaxation_energy_eV": 1.24, "mean_phonon_energy_meV": 83, "huang_rhys_factor": 15.0, "classical_barrier_to_nonradiative_capture_eV": 1.66, "emission_peak_if_radiative_eV": 2.86, "emission_width_at_300_K_eV": 0.78}}, "bader_charges": {"method": "Bader's partition of r²SCAN's density in our DFT code, on VASP's structures and spins, in units of e. They are usually much smaller than formal charges.", "by_the_cell's_charge": {"+4": {"guest": 2.23, "atom_that_it_replaces": 1.75, "nearest_neighbours": [{"element": "O", "count": 4, "mean_charge": -1.09, "in_the_perfect_crystal": -1.73}]}, "+3": {"guest": 2.14, "atom_that_it_replaces": 1.75, "nearest_neighbours": [{"element": "O", "count": 4, "mean_charge": -1.25, "in_the_perfect_crystal": -1.73}]}, "+2": {"guest": 2.03, "atom_that_it_replaces": 1.75, "nearest_neighbours": [{"element": "O", "count": 4, "mean_charge": -1.41, "in_the_perfect_crystal": -1.73}]}, "+1": {"guest": 1.84, "atom_that_it_replaces": 1.75, "nearest_neighbours": [{"element": "O", "count": 4, "mean_charge": -1.56, "in_the_perfect_crystal": -1.73}]}, "0": {"guest": 1.45, "atom_that_it_replaces": 1.75, "nearest_neighbours": [{"element": "O", "count": 4, "mean_charge": -1.66, "in_the_perfect_crystal": -1.73}]}, "−1": {"guest": 0.89, "atom_that_it_replaces": 1.75, "nearest_neighbours": [{"element": "O", "count": 4, "mean_charge": -1.71, "in_the_perfect_crystal": -1.73}]}}}, "second_code": {"method": "Our DFT code repeated the stable states in r²SCAN as single points on VASP's structures and spins, with its own PAW files and its own energies of the elements. It then searched each for a lower electronic state, with the spin free and the atoms held. The structures, the band edges, any change in a larger supercell and any hydrogen-like estimate are taken from the first calculation, so those aren't checked.", "levels_above_valence_band": {"(+4/+3)": {"VASP_eV": 0.22, "dft_eV": 0.25, "difference_as_percent_of_the_gap": 0.5}, "(+3/+2)": {"VASP_eV": 0.55, "dft_eV": 0.6, "difference_as_percent_of_the_gap": 0.7}, "(+2/+1)": {"VASP_eV": 2.68, "dft_eV": 2.73, "difference_as_percent_of_the_gap": 0.6}, "(+1/0)": {"VASP_eV": 4.1, "dft_eV": 4.13, "difference_as_percent_of_the_gap": 0.4}, "(0/−1)": {"VASP_eV": 6.1, "dft_eV": 6.11, "difference_as_percent_of_the_gap": 0.2}}, "formation_energy_from_the_elements_in_mid_gap": {"VASP_eV": 3.2, "dft_eV": 3.09, "difference_as_percent": -3.4}, "search_by_charge": {"+4": "It found no state more than 0.05 eV lower.", "+3": "It found no state more than 0.05 eV lower.", "+2": "It found no state more than 0.05 eV lower.", "+1": "It found no state more than 0.05 eV lower.", "0": "It found no state more than 0.05 eV lower.", "−1": "It found no state more than 0.05 eV lower."}}, "g0w0": {"method": "Our DFT code ran G₀W₀ from r²SCAN, without spin–orbit coupling, on the host's own cell, with a k-mesh of 3×3×3, and on the defect's closed shells, with the supercell's 84 sites and one k-point. A closed shell's quasiparticle gives the level with the atoms held, and our own code corrects that for the cell's size, taking its charge as a point. VASP's energy of the relaxation that follows is added where an electron leaves, and subtracted where one arrives. A level that takes several electrons at once is the mean of its steps. These levels weren't converged in the cell's size or checked against measurements, and a d or f level can depend strongly on the functional from which G₀W₀ starts.", "host's_gap_eV": 8.76, "levels": {"(+4/+3)": {"r²SCAN's_level_as_percent_of_HSE06's_gap": 3, "G₀W₀'s_level_above_its_valence_band_eV": 0.62, "as_percent_of_its_gap": 7, "steps": [{"from_charge": 4, "to_charge": 3, "G₀W₀'s_level_with_the_atoms_held_eV": 1.61, "r²SCAN's_relaxation_energy_eV": 0.97, "change_in_a_larger_supercell_eV": -0.02}]}}}}, "HSE06": {"method": {"name": "HSE06 supercell at one k-point, with the atoms relaxed from where r²SCAN left them after a search in PBEsol, and corrected for its size, with r²SCAN's changes of energy in a larger supercell of 182 atoms", "program": "Our DFT code, after the semilocal runs in VASP 6.6.1, with our own scripts for the search, the relaxations and the size correction", "known_error": "As it's run here, against 45 measured levels of 3d metals on a site (19 in Si or Ge), this method was 0.18 eV off on average, or 16% of the gap (101% at worst), where guessing mid-gap is 24% off. Any that it didn't find in the gap (7) count as at its edge. That missed our pass mark, since it often mistook the change from one guest to another. As it's run here, 30 levels of 3d metals were 0.18 eV from measured ones on average, or 21% of their mean depth. Any that it didn't find in the gap (5) count as at its edge. The tests of the method as it's run here weren't blind: the calculation, and our rules for which values count, were refined after results on those cases had been seen, though nothing was fitted to them."}, "values": {"host_band_gap_eV": 7.18, "stable_charges": [3, 2, 1, 0, -1], "transition_levels": [{"charges": "+3/+2", "above_valence_band_eV": 0.05, "below_conduction_band_eV": 7.13}, {"charges": "+2/+1", "above_valence_band_eV": 2.29, "below_conduction_band_eV": 4.9}, {"charges": "+1/0", "above_valence_band_eV": 3.7, "below_conduction_band_eV": 3.48}, {"charges": "0/-1", "above_valence_band_eV": 6.15, "below_conduction_band_eV": 1.03}], "capture_of_a_carrier": {"charge_before": 0, "captures": "hole", "zero_phonon_line_eV": 3.7, "relaxation_energy_eV": 1.32, "mean_phonon_energy_meV": 85, "huang_rhys_factor": 15.5, "classical_barrier_to_nonradiative_capture_eV": 1.08, "emission_peak_if_radiative_eV": 2.39, "emission_width_at_300_K_eV": 0.82}}}, "DD-RSH-CAM": {"method": {"name": "DD-RSH-CAM supercell at one k-point, with the atoms relaxed from where r²SCAN left them after a search in PBEsol, and corrected for its size, with r²SCAN's changes of energy in a larger supercell of 182 atoms", "program": "Our DFT code, after the semilocal runs in VASP 6.6.1, with our own scripts for the search, the relaxations and the size correction", "known_error": "As it's run here, against 42 measured levels of 3d metals on a site (19 in Si or Ge), this method was 0.23 eV off on average, or 19% of the gap (89% at worst), where guessing mid-gap is 24% off. Any that it didn't find in the gap (7) count as at its edge. That missed our pass mark, since it often mistook the change from one guest to another. It gave no value for 3 more. As it's run here, 27 levels of 3d metals were 0.44 eV from measured ones on average, or 51% of their mean depth. We count that as a miss. Any that it didn't find in the gap (7) count as at its edge. It gave no value for 3 more, which may be the harder ones. The tests of the method as it's run here weren't blind: the calculation, and our rules for which values count, were refined after results on those cases had been seen, though nothing was fitted to them."}, "values": {"host_band_gap_eV": 9.23, "stable_charges": [4, 3, 2, 1, 0, -1], "transition_levels": [{"charges": "+4/+3", "above_valence_band_eV": 0.15, "below_conduction_band_eV": 9.08}, {"charges": "+3/+2", "above_valence_band_eV": 0.28, "below_conduction_band_eV": 8.95}, {"charges": "+2/+1", "above_valence_band_eV": 2.81, "below_conduction_band_eV": 6.43}, {"charges": "+1/0", "above_valence_band_eV": 4.78, "below_conduction_band_eV": 4.45}, {"charges": "0/-1", "above_valence_band_eV": 7.97, "below_conduction_band_eV": 1.27}], "capture_of_a_carrier": {"charge_before": 0, "captures": "hole", "zero_phonon_line_eV": 4.78, "relaxation_energy_eV": 1.5, "mean_phonon_energy_meV": 85, "huang_rhys_factor": 17.6, "classical_barrier_to_nonradiative_capture_eV": 1.8, "emission_peak_if_radiative_eV": 3.28, "emission_width_at_300_K_eV": 0.87}}}}, "formation_energy_from_the_elements_in_mid_gap": {"about": "The guest comes from its element at 0 K, and any atom that it replaces returns to its own, so no compound limits their chemical potentials. The Fermi level is in the middle of HSE06's gap, and each method has its own lowest charge there. The elements have r²SCAN's structures and magnetic orders in each method, but for weak moments and moves worth under 0.05 eV, and any change that r²SCAN found in a larger supercell is added in each. Unless it's noted otherwise, the r²SCAN and rev-vdW-DF2 values are VASP's, shifted by our DFT code's difference from it on single points in r²SCAN. The HSE06 value comes from the same code and supercells as its levels, with no dispersion forces. The rev-vdW-DF2 value comes from single points in VASP on r²SCAN's structures and spins, at each charge within 0.5 eV of the lowest in r²SCAN. HSE06's and rev-vdW-DF2's formation energies haven't been checked against measurements. HSE06's value rests on elemental Cr, and a hybrid is poorly suited to a magnetic metal.", "r²SCAN": {"program": "VASP, shifted towards our DFT code", "charge": 1, "energy_eV": 3.09}, "HSE06": {"program": "our DFT code", "charge": 1, "energy_eV": 2.82, "by_charge_with_fermi_level_at_valence_band_top_eV": {"+3": -3.1, "+2": -3.06, "+1": -0.77, "0": 2.93, "−1": 9.08}}, "rev-vdW-DF2": {"program": "VASP, shifted towards our DFT code", "charge": 1, "energy_eV": 3.62}, "agreement": {"on_the_sign": "they agree", "spread_eV": 0.8, "spread_as_percent_of_the_mean_size": 25}}, "explaining_quantities": {"about": "These are for the first supercell, and the charges that came out stable, except those whose energy is only an estimate. Each functional relaxes from the last one's structure, and stops once it's predicted to gain under 8 meV more (16 in r²SCAN, after its first step), so distances may be a few hundredths of an Å off its own minimum, or still the last one's. One k-point can split bonds that should be equal, by as much as 6% for a soft centre in a narrow gap, and so a splitting of that size doesn't show a real distortion. A guest's move off its site may be false too. Orbitals are Kohn–Sham ones at the supercell's one k-point, which misses the band edges, and count from that functional's own valence-band top with no correction for the cell's charge, so they aren't transition levels. The nearest atoms needn't all be bonded.", "host_band_edges_on_r²SCAN's_structure_with_the_mean_potentials_aligned": {"r²SCAN": {"valence_band_top_eV": 0.0, "conduction_band_bottom_eV": 6.2}, "HSE06": {"valence_band_top_eV": -0.86, "conduction_band_bottom_eV": 6.32}}, "host_static_permittivity_in_r²SCAN_principal_values": [8.0, 8.0, 8.0], "r²SCAN": {"moments_and_shares": "within VASP's atomic spheres", "nearest_atoms_of_the_replaced_atom_Å": {"O": [1.94, 1.94, 1.94, 1.94]}, "by_charge": {"+4": {"nearest_atoms_Å": {"O": [1.65, 1.65, 1.65, 1.65]}, "guest_off_its_site_Å": 0.01, "largest_move_of_a_host_atom_Å": 0.31, "the_cell's_moment_μB": 0, "highest_filled_orbital": {"eV": -0.09, "percent_on_the_guest": 0}, "lowest_empty_orbital": {"eV": 1.14, "percent_on_the_guest": 68}}, "+3": {"nearest_atoms_Å": {"O": [1.71, 1.72, 1.72, 1.72]}, "guest_off_its_site_Å": 0.01, "largest_move_of_a_host_atom_Å": 0.23, "the_cell's_moment_μB": 1, "moment_on_the_guest_μB": 0.97, "highest_filled_orbital": {"eV": 0.56, "percent_on_the_guest": 59}, "lowest_empty_orbital": {"eV": 1.05, "percent_on_the_guest": 68}}, "+2": {"no_atom_moved_in_this_functional": true, "nearest_atoms_Å": {"O": [1.79, 1.79, 1.8, 1.8]}, "guest_off_its_site_Å": 0.0, "largest_move_of_a_host_atom_Å": 0.15, "the_cell's_moment_μB": 2, "moment_on_the_guest_μB": 1.8, "highest_filled_orbital": {"eV": 0.49, "percent_on_the_guest": 61}, "lowest_empty_orbital": {"eV": 2.86, "percent_on_the_guest": 74}}, "+1": {"nearest_atoms_Å": {"O": [1.89, 1.89, 1.91, 1.91]}, "guest_off_its_site_Å": 0.04, "largest_move_of_a_host_atom_Å": 0.08, "the_cell's_moment_μB": 3, "moment_on_the_guest_μB": 2.58, "highest_filled_orbital": {"eV": 2.13, "percent_on_the_guest": 72}, "lowest_empty_orbital": {"eV": 3.4, "percent_on_the_guest": 80}}, "0": {"nearest_atoms_Å": {"O": [1.98, 2.0, 2.0, 2.0]}, "guest_off_its_site_Å": 0.01, "largest_move_of_a_host_atom_Å": 0.09, "the_cell's_moment_μB": 4, "moment_on_the_guest_μB": 3.3, "highest_filled_orbital": {"eV": 3.67, "percent_on_the_guest": 84}, "lowest_empty_orbital": {"eV": 4.6, "percent_on_the_guest": 86}}, "-1": {"nearest_atoms_Å": {"O": [2.06, 2.06, 2.07, 2.08]}, "guest_off_its_site_Å": 0.03, "largest_move_of_a_host_atom_Å": 0.13, "the_cell's_moment_μB": 5, "moment_on_the_guest_μB": 3.75, "highest_filled_orbital": {"eV": 5.48, "percent_on_the_guest": 90}, "lowest_empty_orbital": {"eV": 6.92, "percent_on_the_guest": 2}}}}, "HSE06": {"moments_and_shares": "Hirshfeld's and Voronoi's, in our DFT code", "nearest_atoms_of_the_replaced_atom_Å": {"O": [1.94, 1.94, 1.94, 1.94]}, "by_charge": {"+3": {"nearest_atoms_Å": {"O": [1.69, 1.7, 1.7, 1.7]}, "guest_off_its_site_Å": 0.01, "largest_move_of_a_host_atom_Å": 0.25, "the_cell's_moment_μB": 1, "moment_on_the_guest_μB": 0.94, "highest_filled_orbital": {"eV": 0.14, "percent_on_the_guest": 31}, "lowest_empty_orbital": {"eV": 2.52, "percent_on_the_guest": 62}}, "+2": {"nearest_atoms_Å": {"O": [1.77, 1.77, 1.77, 1.78]}, "guest_off_its_site_Å": 0.0, "largest_move_of_a_host_atom_Å": 0.17, "the_cell's_moment_μB": 2, "moment_on_the_guest_μB": 1.81, "highest_filled_orbital": {"eV": 0.16, "percent_on_the_guest": 33}, "lowest_empty_orbital": {"eV": 4.48, "percent_on_the_guest": 65}}, "+1": {"nearest_atoms_Å": {"O": [1.87, 1.87, 1.9, 1.9]}, "guest_off_its_site_Å": 0.03, "largest_move_of_a_host_atom_Å": 0.08, "the_cell's_moment_μB": 3, "moment_on_the_guest_μB": 2.7, "highest_filled_orbital": {"eV": 1.62, "percent_on_the_guest": 57}, "lowest_empty_orbital": {"eV": 4.89, "percent_on_the_guest": 72}}, "0": {"nearest_atoms_Å": {"O": [1.98, 1.99, 1.99, 1.99]}, "guest_off_its_site_Å": 0.01, "largest_move_of_a_host_atom_Å": 0.08, "the_cell's_moment_μB": 4, "moment_on_the_guest_μB": 3.55, "highest_filled_orbital": {"eV": 3.19, "percent_on_the_guest": 74}, "lowest_empty_orbital": {"eV": 6.44, "percent_on_the_guest": 76}}, "-1": {"nearest_atoms_Å": {"O": [2.06, 2.06, 2.07, 2.08]}, "guest_off_its_site_Å": 0.02, "largest_move_of_a_host_atom_Å": 0.13, "the_cell's_moment_μB": 5, "moment_on_the_guest_μB": 4.24, "highest_filled_orbital": {"eV": 5.48, "percent_on_the_guest": 78}, "lowest_empty_orbital": {"eV": 7.94, "percent_on_the_guest": 3}}}}, "DD-RSH-CAM": {"moments_and_shares": "Hirshfeld's and Voronoi's, in our DFT code", "nearest_atoms_of_the_replaced_atom_Å": {"O": [1.95, 1.95, 1.95, 1.95]}, "by_charge": {"+4": {"guest_off_its_site_Å": 0.02, "largest_move_of_a_host_atom_Å": 0.36, "the_cell's_moment_μB": 0, "highest_filled_orbital": {"eV": -0.12, "percent_on_the_guest": 0}, "lowest_empty_orbital": {"eV": 5.02, "percent_on_the_guest": 62}}, "+3": {"nearest_atoms_Å": {"O": [1.68, 1.68, 1.68, 1.68]}, "guest_off_its_site_Å": 0.01, "largest_move_of_a_host_atom_Å": 0.28, "the_cell's_moment_μB": 1, "moment_on_the_guest_μB": 1.04, "highest_filled_orbital": {"eV": -0.1, "percent_on_the_guest": 1}, "lowest_empty_orbital": {"eV": 4.74, "percent_on_the_guest": 64}}, "+2": {"nearest_atoms_Å": {"O": [1.77, 1.77, 1.77, 1.77]}, "guest_off_its_site_Å": 0.0, "largest_move_of_a_host_atom_Å": 0.18, "the_cell's_moment_μB": 2, "moment_on_the_guest_μB": 1.89, "highest_filled_orbital": {"eV": -0.07, "percent_on_the_guest": 1}, "lowest_empty_orbital": {"eV": 6.98, "percent_on_the_guest": 66}}, "+1": {"nearest_atoms_Å": {"O": [1.88, 1.88, 1.91, 1.91]}, "guest_off_its_site_Å": 0.03, "largest_move_of_a_host_atom_Å": 0.09, "the_cell's_moment_μB": 3, "moment_on_the_guest_μB": 2.75, "highest_filled_orbital": {"eV": 0.62, "percent_on_the_guest": 32}, "lowest_empty_orbital": {"eV": 7.75, "percent_on_the_guest": 73}}, "0": {"nearest_atoms_Å": {"O": [1.99, 2.01, 2.01, 2.01]}, "guest_off_its_site_Å": 0.01, "largest_move_of_a_host_atom_Å": 0.08, "the_cell's_moment_μB": 4, "moment_on_the_guest_μB": 3.63, "highest_filled_orbital": {"eV": 2.4, "percent_on_the_guest": 68}, "lowest_empty_orbital": {"eV": 9.74, "percent_on_the_guest": 69}}, "-1": {"nearest_atoms_Å": {"O": [2.09, 2.09, 2.09, 2.1]}, "guest_off_its_site_Å": 0.01, "largest_move_of_a_host_atom_Å": 0.15, "the_cell's_moment_μB": 5, "moment_on_the_guest_μB": 4.36, "highest_filled_orbital": {"eV": 5.5, "percent_on_the_guest": 81}, "lowest_empty_orbital": {"eV": 10.06, "percent_on_the_guest": 3}}}}}, "structure": {"host": {"relaxed_in": "r²SCAN", "relaxed_by": "our DFT code", "origin_choice": 2, "cell": {"a": 8.085}, "sites": [["Mg", "8a", 0.125, 0.125, 0.125], ["Al", "16d", 0.5, 0.5, 0.5], ["O", "32e", 0.2636, 0.2636, 0.2636]], "starting_structure": "a measured one from the Crystallography Open Database"}, "defect_in_r²SCAN": {"supercell_vectors_Å": [[-8.085, -4.042, 4.042], [-4.042, 4.042, 8.085], [-4.042, 8.085, -4.042]], "the_16_nearest_atoms_from_the_guest_by_charge_Å": {"+4": [["O", 0.95, 0.96, 0.94], ["O", -0.96, 0.94, -0.96], ["O", 0.95, -0.96, -0.95], ["O", -0.96, -0.96, 0.95], ["O", 3.14, -0.86, 0.86], ["O", 0.86, -0.86, 3.14], ["O", 0.88, 0.88, -3.14], ["O", -3.14, 0.88, 0.89], ["O", -3.14, -0.9, -0.88], ["O", -0.89, -0.9, -3.14], ["O", -0.9, 3.16, 0.88], ["O", 0.88, 3.16, -0.9], ["O", 3.16, 0.92, -0.92], ["O", -0.92, 0.92, 3.16], ["O", 0.89, -3.19, 0.9], ["O", -0.9, -3.19, -0.9]], "+3": [["O", -0.98, 1.0, -0.98], ["O", 0.99, -1.01, -0.98], ["O", -0.98, -1.01, 0.99], ["O", 0.98, 1.01, 0.98], ["O", 0.9, 0.89, -3.13], ["O", -3.13, 0.89, 0.9], ["O", -0.89, -0.9, -3.14], ["O", -3.14, -0.9, -0.89], ["O", 3.15, -0.87, 0.88], ["O", 0.88, -0.87, 3.15], ["O", 0.89, 3.16, -0.89], ["O", -0.89, 3.16, 0.89], ["Al", -0.98, 0.99, -3.11], ["Al", -3.12, 0.99, -0.98], ["O", 3.16, 0.92, -0.92], ["O", -0.92, 0.92, 3.16]], "+2": [["O", -1.03, 1.04, -1.03], ["O", 1.04, -1.04, -1.03], ["O", -1.03, -1.04, 1.04], ["O", 1.04, 1.04, 1.02], ["O", 0.89, 0.89, -3.14], ["O", 3.14, -0.88, 0.89], ["O", 0.89, -0.88, 3.14], ["O", -3.14, 0.89, 0.9], ["O", -3.14, -0.9, -0.89], ["O", -0.9, -0.9, -3.14], ["Al", 3.08, 1.01, 0.99], ["Al", 3.09, -0.99, -1.0], ["Al", -1.0, -0.99, 3.09], ["Al", -1.0, 0.99, -3.09], ["Al", -3.09, 0.99, -1.0], ["Al", 0.99, -1.0, -3.09]], "+1": [["O", -1.08, 1.12, -1.08], ["O", 1.08, 1.12, 1.08], ["O", 1.14, -1.02, -1.14], ["O", -1.14, -1.02, 1.14], ["O", -0.89, -3.09, -0.89], ["Al", -1.01, -3.02, 1.02], ["Al", 1.02, -3.02, -1.01], ["O", 0.9, -3.09, 0.9], ["O", -3.14, -0.86, -0.89], ["O", -0.89, -0.86, -3.14], ["O", 0.89, -0.85, 3.14], ["O", 3.14, -0.85, 0.89], ["Al", 3.08, -0.96, -1.02], ["Al", -1.02, -0.96, 3.07], ["Al", 1.03, -0.96, -3.07], ["Al", -3.07, -0.96, 1.03]], "0": [["O", 1.08, -1.17, -1.18], ["O", 1.09, 1.19, 1.18], ["O", -1.11, -1.17, 1.18], ["O", -1.1, 1.18, -1.18], ["Al", 3.01, -1.01, -1.02], ["Al", 3.01, 1.03, 1.02], ["O", 3.11, -0.89, 0.89], ["Al", -3.03, 1.02, -1.02], ["Al", -3.04, -1.01, 1.02], ["O", 3.11, 0.91, -0.9], ["Al", 0.99, -3.05, -1.02], ["O", -3.13, -0.89, -0.89], ["Al", -1.02, -3.05, 1.03], ["Al", 0.99, 1.03, 3.06], ["Al", 0.99, -1.02, -3.07], ["O", -3.13, 0.9, 0.9]], "-1": [["O", 1.18, 1.18, 1.2], ["O", -1.21, 1.17, -1.19], ["O", 1.18, -1.22, -1.19], ["O", -1.21, -1.21, 1.19], ["Al", 3.02, 1.0, 1.03], ["Al", -1.04, 3.02, -1.01], ["Al", -1.03, 0.99, -3.03], ["Al", 3.02, -1.05, -1.01], ["Al", 1.01, 3.03, 1.03], ["Al", 1.01, 1.0, 3.05], ["Al", -3.06, 0.99, -1.01], ["Al", 1.01, -1.05, -3.04], ["Al", 1.01, -3.06, -1.01], ["Al", -1.03, -1.04, 3.04], ["O", 3.14, 0.87, -0.88], ["Al", -1.03, -3.05, 1.03]]}}}, "notes": {"on all the methods": ["Charges from +4 to −2 were calculated, in a supercell of 84 atoms whose images lie 9.9 Å apart. There, at one mean-value k-point, away from Γ, VASP relaxed 62 defect structures with PBEsol, and then, with r²SCAN, the best at each charge that the defect held. A relaxation stops, often at its first step in the second functional, once it is predicted to gain under 4 meV more in the first or 8 meV in the second (16 after its first step), and that gain is counted. One that runs out of steps may have up to 50 meV left. The size correction (after Kumagai and Oba) uses a static permittivity of 8.0. Of the structures in PBEsol, 24 began from random distortions, at charges of +4, +3, +2, +1, 0 and −1. Where PBEsol left other forms near the best there, the lowest few were relaxed in r²SCAN too. That stage found no clearly lower state that is counted.", "Only the nearest neighbours are listed, so longer bonds may be left out.", "Every value leaves out spin–orbit coupling, which in r²SCAN hardly changes the host's gap.", "The host was relaxed with its symmetry kept. On a coarser k-mesh that both codes took, VASP's gap with the supercell's PAW files differs from our DFT code's in HSE06 by −0.018 eV (−0.3%), and in DD-RSH-CAM by −0.079 eV (−0.9%). The conduction-band bottom is set by our DFT code's gap, so depths below it from VASP's cells would change by as much against VASP's own.", "DD-RSH-CAM's share of exact exchange comes from the electronic permittivity in r²SCAN, and wasn't made self-consistent. Fitted to the screening in the random-phase approximation on r²SCAN's bands, its inverse range is 1.50 Å⁻¹.", "The search can still miss a lower structure. In 91 settled defects of a random sample, twelve further random starting structures at each charge that they held lowered the least energy at some Fermi level by over 0.1 eV in 11, in r²SCAN's first supercell. The median of those falls was 0.4 eV (17% of the gap), and the largest 1.9 eV. Counting unstable charges too, 27 of 424 states fell by over 0.1 eV. This record's values include no such further random structures.", "To scale any error here, 0.1 eV is 1.4% of this crystal's gap in HSE06. The tests and other runs of ours that the methods' notes cite mostly used earlier builds of the programs."], "on r²SCAN": ["Aligned by the mean electrostatic potential, HSE06's valence-band top lies 0.86 eV below r²SCAN's, and its conduction-band bottom 0.11 eV above r²SCAN's, whose gap is 6.20 eV with the supercell's settings. Unless it is said below, a deep level stays put while those edges move, so its depth changes by that edge's shift.", "With r²SCAN, VASP also relaxed the states that are stable or nearly so in a larger supercell, of 182 atoms whose images lie 12.8 Å apart, and corrected them likewise. That changed their energies by +0.08 eV at +4, +0.06 eV at +3, −0.01 eV at +2, −0.01 eV at +1, −0.01 eV at 0 and −0.02 eV at −1. The results include those changes, while the structures and the relaxation that follows a capture are the first cell's. Any other charge takes the change of the nearest one that was repeated. Counting from the valence-band top, the first cell alone gave (+4/+3) at 0.24 eV; (+3/+2) at 0.62 eV; (+2/+1) at 2.68 eV; (+1/0) at 4.10 eV; (0/−1) at 6.11 eV.", "At a charge of +4, it has 4 O at 1.65 Å, where Mg had 4 O at 1.94 Å. At a charge of +3, with one unpaired electron and 94% of the atoms' spin on one Cr, it has 4 O at 1.72 Å, where Mg had 4 O at 1.94 Å. At a charge of +2, with two unpaired electrons and 97% of the atoms' spin on one Cr, it has 4 O at 1.80 Å, where Mg had 4 O at 1.94 Å. At a charge of +1, with three unpaired electrons and 96% of the atoms' spin on one Cr, it has 4 O at 1.90 Å, where Mg had 4 O at 1.94 Å. At a charge of 0, with four unpaired electrons and 97% of the atoms' spin on one Cr, it has 4 O at 1.99 Å, where Mg had 4 O at 1.94 Å.", "At a charge of 0 the defect can capture a hole from the valence-band top, which frees 4.10 eV. The atoms then move, by 1.3 amu^½ Å in mass-weighted distance, and give 1.24 eV to phonons, so the emission peaks at 2.86 eV. Of that relaxation, 0.46 eV is the correction for the cell's size, mostly for the ions' polarisation beyond it. The motion and its forces are only those within the cell. By the forces that set off that motion, the phonons' mean energy is 83 meV, and so the Huang–Rhys factor is 15. That makes the band 0.75 eV wide at half its height in the cold, and 0.78 eV at 300 K. The two states' parabolas cross 1.7 eV up, which is the classical barrier to capture without light. Any error in HSE06's gap passes into these energies. Stiff modes rule the phonons' mean energy, so the Huang–Rhys factor is a lower bound. This isn't the light of a transition within Cr's own d or f shells, which wasn't calculated. The hole is taken from its band's edge, though by this method it first traps itself in this crystal, by 0.67 eV, which would lower the zero-phonon line by as much. In our tests of an earlier version of this method in GaN, emission peaks were 0.15 to 0.9 eV too low, or 4 to 26% of its gap.", "At a charge of +2 and −2 at least one starting structure didn't settle, or moved atoms too far out for this cell, and is left out. Where Cr has a partly filled d or f shell, its levels are less sure, since r²SCAN misplaces such a shell. That near the valence-band top, and at so high a charge, (+4/+3) may not lie in the gap at all, given the error of the correction for the cell's size.", "O₂ is taken as no richer than at 1000 K and 1 bar, and all else is at 0 K. With the Fermi level less than 2.66 eV above the valence-band top its energy is below zero, so it would form until it had pushed the Fermi level back.", "The size correction reaches 4.1 eV in the first supercell, so the energy at a charge of +4 and +3 is less sure. The level (+4/+3) lies inside r²SCAN's own valence band, and would leave the gap if it moved with that edge to HSE06's. The level (+3/+2) lies inside r²SCAN's own valence band, and would leave the gap if it moved with that edge to HSE06's. By this method, the last hole at a charge of +4 and +3 is bound hardly more deeply, if at all, than one that traps itself in the perfect crystal, which gains 0.67 eV with its self-interaction avoided. So it may belong or pass to the host, and those charges may not be stable. Its structure at a charge of −1 isn't described here, and may differ by bonds that are broken or made. HSE06 often makes so wide a gap too narrow, by a few tenths of an eV or, in the widest, by over 2 eV, so levels may lie further from one edge or both than is given, and one just inside the true gap may be missed. The edges' error also passes into the formation energies of charged states, and of those with a shallow or localised carrier.", "The chemical potentials rest on energies at 0 K in r²SCAN, by our DFT code, of the elements, the host and any competing phases, each relaxed within its symmetry and searched for lower magnetic states in small cells. Those phases were picked from lists of known and predicted crystals by earlier calculations and learned potentials' estimates, so one may have been missed. Unmeasured cells that seem to be only the host with a little of the guest weren't counted."], "on HSE06": ["Our DFT code then relaxed the perfect cell and six of the defect's structures in HSE06, on the same lattice. The perfect cell's atoms hardly moved. The valence-band top and the gap of 7.18 eV are HSE06's by our DFT code for the crystal's own cell, whose atoms were relaxed likewise, but on a k-mesh and with its symmetry kept. That hardly changed the gap.", "At each structure's end our DFT code searched for a lower electronic state, with the net spin free. The atoms were held in that search, so it can miss a state that is lower only once they have moved. For the states that count it found none more than 0.03 eV lower.", "With r²SCAN, VASP also relaxed the states that are stable or nearly so in a larger supercell, of 182 atoms whose images lie 12.8 Å apart, and corrected them likewise. That changed their energies by +0.08 eV at +4, +0.06 eV at +3, −0.01 eV at +2, −0.01 eV at +1, −0.01 eV at 0 and −0.02 eV at −1. HSE06 wasn't run in that cell, and its energies at those charges are given the same changes. Any other charge takes the change of the nearest one that was repeated.", "As the Fermi level rises through the gap, the defect's charge goes from +3 to +2, then +1, then 0, then −1. (+3/+2) lies 0.05 eV above the valence-band top and 7.13 eV below the conduction-band bottom. (+2/+1) lies 2.29 eV above the valence-band top and 4.90 eV below the conduction-band bottom. (+1/0) lies 3.70 eV above the valence-band top and 3.48 eV below the conduction-band bottom. (0/−1) lies 6.15 eV above the valence-band top and 1.03 eV below the conduction-band bottom.", "Counting from the valence-band top, the study from r²SCAN's energies, in the same gap, has (+4/+3) at 0.22 eV; (+3/+2) at 0.55 eV; (+2/+1) at 2.68 eV; (+1/0) at 4.10 eV; (0/−1) at 6.10 eV.", "At a charge of +3, with one unpaired electron and 91% of the atoms' spin on one Cr, it has 4 O at 1.70 Å, where Mg had 4 O at 1.94 Å. At a charge of +2, with two unpaired electrons and 91% of the atoms' spin on one Cr, it has 4 O at 1.77 Å, where Mg had 4 O at 1.94 Å. At a charge of +1, with three unpaired electrons and 90% of the atoms' spin on one Cr, it has 4 O at 1.87 to 1.90 Å, where Mg had 4 O at 1.94 Å. At a charge of 0, with four unpaired electrons and 89% of the atoms' spin on one Cr, it has 4 O at 1.99 Å, where Mg had 4 O at 1.94 Å. At a charge of −1, with five unpaired electrons and 85% of the atoms' spin on one Cr, it has 4 O at 2.07 Å, where Mg had 4 O at 1.94 Å.", "The defect's own relaxation in HSE06 gained 0.06 eV at +4, 0.03 eV at +3, 0.02 eV at +2, 0.01 eV at +1, 0.00 eV at 0 and 0.00 eV at −1.", "At a charge of 0 the defect can capture a hole from the valence-band top, which frees 3.70 eV. The atoms then move, by 1.3 amu^½ Å in mass-weighted distance, and give 1.32 eV to phonons, so the emission peaks at 2.39 eV. Of that relaxation, 0.47 eV is the correction for the cell's size, mostly for the ions' polarisation beyond it. The motion and its forces are only those within the cell. By the forces that set off that motion, the phonons' mean energy is 85 meV, and so the Huang–Rhys factor is 15. That makes the band 0.79 eV wide at half its height in the cold, and 0.82 eV at 300 K. The two states' parabolas cross 1.1 eV up, which is the classical barrier to capture without light. Any error in HSE06's gap passes into these energies. Stiff modes rule the phonons' mean energy, so the Huang–Rhys factor is a lower bound. This isn't the light of a transition within Cr's own d or f shells, which wasn't calculated. This hybrid's light, as it's calculated here, wasn't checked against measurement.", "At a charge of +2 and −2 at least one starting structure didn't settle, or moved atoms too far out for this cell, and is left out. Where Cr has a partly filled d or f shell, its levels are less sure, since its starting structures and spins come from semilocal functionals, and a hybrid too can misplace such a shell. That near the valence-band top, and at so high a charge, (+3/+2) may not lie in the gap at all, given the error of the correction for the cell's size.", "In the study in r²SCAN, the last hole at a charge of +3 is bound hardly more deeply, if at all, than one that traps itself in the perfect crystal, which gains 0.67 eV with its self-interaction avoided. So it may belong or pass to the host, and that charge may not be stable. HSE06 often makes so wide a gap too narrow, by a few tenths of an eV or, in the widest, by over 2 eV, so levels may lie further from one edge or both than is given, and one just inside the true gap may be missed."], "on DD-RSH-CAM": ["Our DFT code then relaxed the perfect cell and six of the defect's structures in DD-RSH-CAM, on the same lattice. The perfect cell's atoms moved by up to 0.01 Å, which gained 0.05 eV, and the defect's structures were given the same moves beforehand. The valence-band top and the gap of 9.24 eV are DD-RSH-CAM's by our DFT code for the crystal's own cell, whose atoms were relaxed likewise, but on a k-mesh and with its symmetry kept. That narrowed the gap by 0.02 eV. DD-RSH-CAM's share of exact exchange falls from 100% at short range to 34% at long range, which is the inverse of the crystal's electronic permittivity, and is half way between at 0.3 Å.", "At each structure's end our DFT code searched for a lower electronic state, with the net spin free. The atoms were held in that search, so it can miss a state that is lower only once they have moved. For the states that count it found none more than 0.03 eV lower.", "With r²SCAN, VASP also relaxed the states that are stable or nearly so in a larger supercell, of 182 atoms whose images lie 12.8 Å apart, and corrected them likewise. That changed their energies by +0.08 eV at +4, +0.06 eV at +3, −0.01 eV at +2, −0.01 eV at +1, −0.01 eV at 0 and −0.02 eV at −1. DD-RSH-CAM wasn't run in that cell, and its energies at those charges are given the same changes. Any other charge takes the change of the nearest one that was repeated.", "As the Fermi level rises through the gap, the defect's charge goes from +4 to +3, then +2, then +1, then 0, then −1. (+4/+3) lies 0.15 eV above the valence-band top and 9.08 eV below the conduction-band bottom. (+3/+2) lies 0.28 eV above the valence-band top and 8.95 eV below the conduction-band bottom. (+2/+1) lies 2.81 eV above the valence-band top and 6.43 eV below the conduction-band bottom. (+1/0) lies 4.78 eV above the valence-band top and 4.45 eV below the conduction-band bottom. (0/−1) lies 7.97 eV above the valence-band top and 1.27 eV below the conduction-band bottom.", "Counting from the valence-band top, the study from r²SCAN's energies, in HSE06's gap of 7.2 eV, has (+4/+3) at 0.22 eV; (+3/+2) at 0.55 eV; (+2/+1) at 2.68 eV; (+1/0) at 4.10 eV; (0/−1) at 6.10 eV. That puts (+4/+3) 6.97 eV, (+3/+2) 6.63 eV, (+2/+1) 4.50 eV, (+1/0) 3.08 eV and (0/−1) 1.09 eV below HSE06's conduction-band bottom.", "At a charge of +4, it has 4 O at 1.60 Å, where Mg had 4 O at 1.95 Å. At a charge of +3, with one unpaired electron and 93% of the atoms' spin on one Cr, it has 4 O at 1.68 Å, where Mg had 4 O at 1.95 Å. At a charge of +2, with two unpaired electrons and 94% of the atoms' spin on one Cr, it has 4 O at 1.77 Å, where Mg had 4 O at 1.95 Å. At a charge of +1, with three unpaired electrons and 92% of the atoms' spin on one Cr, it has 4 O at 1.88 to 1.91 Å, where Mg had 4 O at 1.95 Å. At a charge of 0, with four unpaired electrons and 91% of the atoms' spin on one Cr, it has 4 O at 2.00 Å, where Mg had 4 O at 1.95 Å.", "The defect's own relaxation in DD-RSH-CAM gained 0.36 eV at +4, 0.18 eV at +3, 0.08 eV at +2, 0.01 eV at +1, 0.01 eV at 0 and 0.02 eV at −1.", "At a charge of 0 the defect can capture a hole from the valence-band top, which frees 4.78 eV. The atoms then move, by 1.5 amu^½ Å in mass-weighted distance, and give 1.50 eV to phonons, so the emission peaks at 3.28 eV. Of that relaxation, 0.49 eV is the correction for the cell's size, mostly for the ions' polarisation beyond it. The motion and its forces are only those within the cell. By the forces that set off that motion, the phonons' mean energy is 85 meV, and so the Huang–Rhys factor is 18. That makes the band 0.84 eV wide at half its height in the cold, and 0.87 eV at 300 K. The two states' parabolas cross 1.8 eV up, which is the classical barrier to capture without light. Any error in DD-RSH-CAM's gap passes into these energies. Stiff modes rule the phonons' mean energy, so the Huang–Rhys factor is a lower bound. This isn't the light of a transition within Cr's own d or f shells, which wasn't calculated. This hybrid's light, as it's calculated here, wasn't checked against measurement.", "At a charge of +2 and −2 at least one starting structure didn't settle, or moved atoms too far out for this cell, and is left out. Where Cr has a partly filled d or f shell, its levels are less sure, since its starting structures and spins come from semilocal functionals, and a hybrid too can misplace such a shell. That near the valence-band top, and at so high a charge, (+4/+3) and (+3/+2) may not lie in the gap at all, given the error of the correction for the cell's size.", "The charge +3 is stable by only 0.07 eV, which is within this method's error, so it may not be stable at all. In the study in r²SCAN, the last hole at a charge of +4 and +3 is bound hardly more deeply, if at all, than one that traps itself in the perfect crystal, which gains 0.67 eV with its self-interaction avoided. So it may belong or pass to the host, and those charges may not be stable. In our tests on oxides of Zn, Cd or main-group metals, DD-RSH-CAM's gap was usually wider than the measured one, in nine of them by 0.7 eV on average. So this gap may be too wide, and levels may lie nearer one edge or both than is given."]}, "run_times": ["HSE06 single point, with a search for lower states, in our DFT code, 2 runs (84 atoms): 163 to 648 s each on 8 vCPUs (AMD EPYC).", "HSE06 relaxation, with a search for lower states, in our DFT code, 8 runs (84 atoms): 75 to 981 s each on 8 vCPUs (AMD EPYC, Intel Xeon).", "HSE06 band edges of the host in our DFT code (14 atoms): 12 s on 16 vCPUs (AMD EPYC).", "HSE06 relaxation of the host's own cell in our DFT code (14 atoms): 20 s on 8 vCPUs (AMD EPYC).", "HSE06 band edges of the host in our DFT code (14 atoms): 80 s on 8 vCPUs (Intel Xeon).", "DD-RSH-CAM single point, with a search for lower states, in our DFT code, 2 runs (84 atoms): 335 to 2,138 s each on 8 vCPUs (AMD EPYC).", "DD-RSH-CAM relaxation, with a search for lower states, in our DFT code, 8 runs (84 atoms): 305 to 4,784 s each on 8 vCPUs (AMD EPYC, Intel Xeon).", "DD-RSH-CAM band edges of the host in our DFT code (14 atoms): 18 s on 16 vCPUs (AMD EPYC).", "DD-RSH-CAM relaxation of the host's own cell in our DFT code (14 atoms): 108 s on 8 vCPUs (Intel Xeon).", "DD-RSH-CAM band edges of the host in our DFT code (14 atoms): 52 s on 8 vCPUs (AMD EPYC).", "HSE06 single point of a reference in our DFT code, 2 runs (2 atoms): 24 to 29 s each on 8 vCPUs (AMD EPYC).", "r²SCAN single point, with a search for lower states, in our DFT code, 7 runs (84 atoms): 34 to 266 s each on 8 vCPUs (AMD EPYC, Intel Xeon).", "r²SCAN single point of a reference in our DFT code, 2 runs (2 atoms): 4 to 8 s each on 8 vCPUs (AMD EPYC).", "G₀W₀ of the host in our DFT code (14 atoms): 7 s on 16 vCPUs (AMD EPYC).", "G₀W₀ of a doped supercell in our DFT code (84 atoms): 96 s on 16 vCPUs (Intel Xeon)."]}